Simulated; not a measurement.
{"formula": "YScSi4CN6", "space_group": "P6_3mc", "property": "Raman spectrum", "method": {"name": "harmonic modes at Γ, from force constants, Born charges and Raman tensors by perturbation theory in r²SCAN, with Placzek's formula for a powder's areas at 532 nm and 300 K, off resonance", "program": "The DFT code, with our own scripts for the modes, their symmetries and their areas", "known_error": "In our tests on 40 insulators, half of 110 measured Raman lines were met within 1.4%, and nine in ten within 7%; none of those crystals had an imaginary mode at Γ."}, "notes": ["Strongest means of largest area. Widths aren't calculated, and a narrow line may stand taller.", "A mode whose frequency is imaginary or zero has no Raman strength.", "Only a few kinds of bond are examined in naming a mode's motion, so it may also stretch others.", "A negative frequency is an imaginary one.", "Stability away from Γ wasn't calculated.", "The remaining notes are on the crystal's structure and ground state.", "The gap in r²SCAN is typically 20 to 30% too narrow, by our tests."], "caution": "Some of these results are doubtful; see the notes after them.", "structure": {"cell": {"a": 5.858, "c": 9.842}, "sites": [["Y", "2b", "1/3", "2/3", 0], ["Sc", "2b", "1/3", "2/3", 0.3353], ["Si", "2a", 0, 0, 0.3983], ["Si", "6c", 0.1692, 0.8308, 0.6388], ["C", "2a", 0, 0, 0.2106], ["N", "6c", 0.1587, 0.8413, 0.4619], ["N", "6c", 0.4979, 0.5021, 0.6849]], "relaxed_in": "r²SCAN", "starting_structure": "a calculated one from the Open Quantum Materials Database"}, "values": {"lines_allowed_by_symmetry": 34, "strongest_line_cm-1": null, "strongest_line_percent_of_area": null, "strongest_line_efficiency_1e-9_per_cm_per_sr": null, "total_efficiency_1e-9_per_cm_per_sr": null, "lines": [{"frequency_cm-1": -95, "symmetry": "E1", "area_percent_of_strongest": null, "kinetic_energy_and_motion": "Y 58%, N 32%"}, {"frequency_cm-1": -88, "symmetry": "E2", "area_percent_of_strongest": null, "kinetic_energy_and_motion": "Y 81%, N 16%"}, {"frequency_cm-1": 160, "symmetry": "E2", "area_percent_of_strongest": null, "kinetic_energy_and_motion": "N 49%, Si 47%"}, {"frequency_cm-1": 166, "symmetry": "A1", "area_percent_of_strongest": null, "kinetic_energy_and_motion": "Y 71%, Si 17%"}, {"frequency_cm-1": 172, "symmetry": "E2", "area_percent_of_strongest": null, "kinetic_energy_and_motion": "Sc 49%, N 29%"}, {"frequency_cm-1": 203, "symmetry": "E1", "area_percent_of_strongest": null, "kinetic_energy_and_motion": "N 69%, Si 17%"}, {"frequency_cm-1": 260, "symmetry": "E1", "area_percent_of_strongest": null, "kinetic_energy_and_motion": "Sc 73%"}, {"frequency_cm-1": 282, "symmetry": "E2", "area_percent_of_strongest": null, "kinetic_energy_and_motion": "Si 58%, N 33%"}, {"frequency_cm-1": 302, "symmetry": "E2", "area_percent_of_strongest": null, "kinetic_energy_and_motion": "N 41%, Sc 37%"}, {"frequency_cm-1": 310, "symmetry": "A1", "area_percent_of_strongest": null, "kinetic_energy_and_motion": "Sc 83%"}, {"frequency_cm-1": 370, "symmetry": "E1", "area_percent_of_strongest": null, "kinetic_energy_and_motion": "Si 66%, N 29%"}, {"frequency_cm-1": 380, "symmetry": "E2", "area_percent_of_strongest": null, "kinetic_energy_and_motion": "N 54%, Si 42%"}, {"frequency_cm-1": 388, "symmetry": "E1", "area_percent_of_strongest": null, "kinetic_energy_and_motion": "N 56%, Si 38%"}, {"frequency_cm-1": 450, "symmetry": "E1", "area_percent_of_strongest": null, "kinetic_energy_and_motion": "Si 51%, N 43%"}, {"frequency_cm-1": 457, "symmetry": "A1", "area_percent_of_strongest": null, "kinetic_energy_and_motion": "N 64%, Si 30%"}, {"frequency_cm-1": 493, "symmetry": "E2", "area_percent_of_strongest": null, "kinetic_energy_and_motion": "N 49%, Si 42%"}, {"frequency_cm-1": 523, "symmetry": "E2", "area_percent_of_strongest": null, "kinetic_energy_and_motion": "N 64%, Si 33%"}, {"frequency_cm-1": 529, "symmetry": "E1", "area_percent_of_strongest": null, "kinetic_energy_and_motion": "N 60%, Si 36%"}, {"frequency_cm-1": 614, "symmetry": "A1", "area_percent_of_strongest": null, "kinetic_energy_and_motion": "Si 65%, N 31%"}, {"frequency_cm-1": 632, "symmetry": "A1", "area_percent_of_strongest": null, "kinetic_energy_and_motion": "Si 76%, N 20%"}, {"frequency_cm-1": 721, "symmetry": "E1", "area_percent_of_strongest": null, "kinetic_energy_and_motion": "N 69%, Si 26%; stretches Si–N"}, {"frequency_cm-1": 725, "symmetry": "E2", "area_percent_of_strongest": null, "kinetic_energy_and_motion": "N 58%, Si 41%; stretches Si–N"}, {"frequency_cm-1": 759, "symmetry": "A1", "area_percent_of_strongest": null, "kinetic_energy_and_motion": "N 75%, Si 25%; stretches Si–N"}, {"frequency_cm-1": 769, "symmetry": "E1", "area_percent_of_strongest": null, "kinetic_energy_and_motion": "Si 51%, N 45%; stretches Si–N"}, {"frequency_cm-1": 778, "symmetry": "E2", "area_percent_of_strongest": null, "kinetic_energy_and_motion": "Si 51%, N 48%; stretches Si–N"}, {"frequency_cm-1": 789, "symmetry": "A1", "area_percent_of_strongest": null, "kinetic_energy_and_motion": "N 71%, Si 25%; stretches Si–N"}, {"frequency_cm-1": 834, "symmetry": "E2", "area_percent_of_strongest": null, "kinetic_energy_and_motion": "C 72%, Si 23%; stretches Si–C"}, {"frequency_cm-1": 837, "symmetry": "E1", "area_percent_of_strongest": null, "kinetic_energy_and_motion": "C 54%, Si 29%, N 17%; stretches Si–C"}, {"frequency_cm-1": 877, "symmetry": "E2", "area_percent_of_strongest": null, "kinetic_energy_and_motion": "N 76%, Si 24%; stretches Si–N"}, {"frequency_cm-1": 892, "symmetry": "E1", "area_percent_of_strongest": null, "kinetic_energy_and_motion": "N 71%, Si 20%; stretches Si–N"}, {"frequency_cm-1": 903, "symmetry": "A1", "area_percent_of_strongest": null, "kinetic_energy_and_motion": "C 79%; stretches Si–C"}, {"frequency_cm-1": 923, "symmetry": "E2", "area_percent_of_strongest": null, "kinetic_energy_and_motion": "N 79%; stretches Si–N"}, {"frequency_cm-1": 923, "symmetry": "E1", "area_percent_of_strongest": null, "kinetic_energy_and_motion": "N 75%; stretches Si–N"}, {"frequency_cm-1": 933, "symmetry": "A1", "area_percent_of_strongest": null, "kinetic_energy_and_motion": "N 86%; stretches Si–N"}], "optical_modes_by_where_symmetry_allows_them": {"Raman": "13E2", "Raman and infrared": "9A1 + 12E1", "neither Raman nor infrared": "3A2 + 10B1 + 3B2"}, "mean_electronic_permittivity": 5.63}, "ground_state": {"method": "r²SCAN", "program": "dft", "energy_above_hull_meV_per_atom": 36, "magnetic_order": "none"}, "notes_on_the_results": {"notes": ["By the unsettled areas, the line of largest area above 50 cm⁻¹, at 166 cm⁻¹ and of symmetry A1, has an efficiency of 391 × 10⁻⁹ per cm and steradian, and 53% of the area of all the transverse lines above 50 cm⁻¹. Together, they have 744 × 10⁻⁹ per cm and steradian.", "No strongest line or area counts as a value, since the structure is unstable as calculated.", "In the vibration at 166 cm⁻¹, with the largest move of an atom taken as 0.1 Å, the first-order changes of length include −0.02 to +0.02 Å for Sc–N (2.17 to 2.26 Å long) and −0.11 to +0.02 Å for Y–N (2.50 to 2.95 Å long, and changing most at 2.50).", "For the three strongest lines by the unsettled areas, the sites with at least 15% of the kinetic energy are: Y (71%) in the A1 line at 166 cm⁻¹; Sc (37%), N1 (24%) and N2 (17%) in the E2 line at 302 cm⁻¹; Si2 (31%), N1 (30%) and N2 (19%) in the E2 line at 493 cm⁻¹. An element's sites are numbered in the structure's order.", "With a least direct gap of only 2.72 eV in r²SCAN, the Raman strengths are rough, and in our test a gap of 1.2 eV gave ZnO the wrong strongest line. They grow fast as a gap narrows, so any error in the gap shows in them, and a laser of 2.33 eV that is near the real gap, or above it, gives other strengths, by resonance.", "An imaginary frequency means that in r²SCAN the crystal would distort along that vibration. Moving the atoms along the vibration at 182i cm⁻¹ would lower the space group to P31c.", "Polar modes are given at their transverse frequencies, with only the Raman area that is scattered within about 15 cm⁻¹ of those. Their longitudinal and oblique waves scatter at other frequencies, up to 1009 cm⁻¹, and are left out of the lines, the total and the shares.", "An imaginary mode, B2 at 182i cm⁻¹, isn't Raman-active, and so isn't among the lines."]}, "run_times": {"this_property": ["r²SCAN DFPT Γ-point phonons, permittivity and Born charges with their ground state (26 atoms, 75 k-points, further k-points of its own for the field's response): 47 s on 16 vCPUs (AMD EPYC).", "r²SCAN DFPT Raman tensors and χ⁽²⁾ with their ground state (26 atoms, 48 k-points, 144-point k-mesh for the density and further k-points of its own for the field's response): 3.4 min on 16 vCPUs (Intel Xeon).", "Together these used 67 vCPU-minutes."]}}